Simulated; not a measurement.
{"property": "segregation of a dopant, solute or vacancy to a planar fault", "host": "Ir", "host_structure": "fcc", "fault": "coherent twin boundary on (1 1 1)", "guest": "Te on a site of Ir", "series": ["Guests on sites of Ir at the coherent twin boundary on (1 1 1) in fcc Ir"], "definition": "A segregation energy is that of the cell with the guest at a site, less that with it at the reference, 8.9 Å from the fault's middle. A negative one means that the fault binds the guest.", "method": "r²SCAN, with plane waves and PAW, in a fixed periodic cell of 192 sites, in which the faults lie 18 Å apart and the guest 9.4 Å from its images. The learned potential PET-MAD, which knows no charge, relaxed 15 starts, with the guest or its neighbours pushed off each site. r²SCAN relaxed every atom, from each ideal site, keeping each start's symmetry. The plane waves faded out smoothly about a cutoff of 570 eV, with Gaussian smearing of 0.2 eV, and energies are taken to zero width. It was relaxed on 4×4×1 k-points, and its energy is on 7×7×2. The DFT code's search for lower electronic states ran on each final structure, on the coarser mesh, and included magnetic ones. PBEsol and RPBE repeated the main sites as single points on r²SCAN's structures, at 330 and 330 eV. The structures were scaled by 0.996 for PBEsol and 1.011 for RPBE, which brings the pure host to that functional's own volume. There is no spin–orbit coupling, and no vibration or temperature. Neighbours are listed out to 3.32 Å, or to 1.22 times the nearest one's distance if that is more.", "known_errors": "No segregation energy has been checked directly. The changes that they imply in an intrinsic fault's energy missed their check against four measured alloys of Cu and Ag, with 5 to 10% of solute: all fell, as measured, but the median error was 75% (8 mJ/m²), and the three of Cu fell too far. Wider or longer cells, or denser k-meshes, moved the energies of ten substitutional solutes in nonmagnetic elemental metals by 0.005 eV (5%) on average, and at most by 0.02. Larger cells weren't tried in compounds. A search with three times the starts and no symmetry changed one of 13 cases drawn at random, none of them an interstitial, by over 0.01 eV. That was Ni in TiN, by 0.06, which can leave its site in several directions. A metal's expansion is an estimate, corrected by the finer mesh's stress and a guessed stiffness, and can differ by 0.05 Å from its relaxed structure's.", "segregation_energy_on_the_site_nearest_the_fault's_middle_eV": {"r2SCAN": -0.106, "PBEsol": -0.114, "RPBE": -0.122}, "agreement": "The methods agree on the sign. They span 0.016, or 14% of their mean size.", "lowest_site_near_the_fault": {"height_ang": -2.23, "segregation_energy_eV": {"r2SCAN": -0.117, "PBEsol": -0.113, "RPBE": -0.112}}, "sites": [{"height_ang": 0.0, "segregation_energy_eV": {"r2SCAN": -0.106, "PBEsol": -0.114, "RPBE": -0.122}, "r2SCAN": {"without_the_guest": {"stacking": "hexagonal", "neighbours_ang": "6 Ir at 2.719, 6 Ir at 2.727", "bader_charge_e": -0.02}, "neighbours_ang": "12 Ir at 2.768", "move_off_the_site_ang": 0.0, "bader_charge_e": 0.72, "segregation_on_the_coarser_mesh_eV": -0.104}}, {"height_ang": -2.23, "segregation_energy_eV": {"r2SCAN": -0.117, "PBEsol": -0.113, "RPBE": -0.112}, "r2SCAN": {"without_the_guest": {"stacking": "cubic", "neighbours_ang": "3 Ir at 2.710, 6 Ir at 2.719, 3 Ir at 2.727", "bader_charge_e": 0.01}, "neighbours_ang": "6 Ir at 2.756, 3 Ir at 2.764, 3 Ir at 2.790", "move_off_the_site_ang": 0.03, "bader_charge_e": 0.74, "segregation_on_the_coarser_mesh_eV": -0.118}}, {"height_ang": -4.44, "segregation_energy_eV": {"r2SCAN": 0.063}, "r2SCAN": {"without_the_guest": {"stacking": "cubic", "neighbours_ang": "3 Ir at 2.710, 9 Ir at 2.720", "bader_charge_e": 0.0}, "neighbours_ang": "6 Ir at 2.755, 3 Ir at 2.765, 3 Ir at 2.774", "move_off_the_site_ang": 0.01, "bader_charge_e": 0.73, "segregation_on_the_coarser_mesh_eV": 0.062}}, {"height_ang": -6.66, "segregation_energy_eV": {"r2SCAN": 0.006}, "r2SCAN": {"without_the_guest": {"stacking": "cubic", "neighbours_ang": "12 Ir at 2.720", "bader_charge_e": 0.0}, "neighbours_ang": "6 Ir at 2.756, 3 Ir at 2.771, 3 Ir at 2.782", "move_off_the_site_ang": 0.0, "bader_charge_e": 0.71, "segregation_on_the_coarser_mesh_eV": 0.018}}, {"height_ang": -8.88, "role": "the reference", "stands_at_eV": 0.0, "r2SCAN": {"without_the_guest": {"stacking": "cubic", "neighbours_ang": "12 Ir at 2.719", "bader_charge_e": 0.0}, "neighbours_ang": "6 Ir at 2.756, 6 Ir at 2.774", "move_off_the_site_ang": 0.0, "bader_charge_e": 0.72}}], "change_in_the_fault's_energy_for_each_percent_of_those_sites_mJ_per_m2": {"about": "It's an estimate for dilute guests spread at random, with no segregation. One part sums the energies on the 5 atomic planes of Ir nearest the fault, and is uncertain by about 0.8, from the reference alone. The other is from the fault's own stress, as each per cent changes the lattice by +0.138%, taken as alike along all axes.", "r2SCAN": -6.6, "its_parts": {"from_the_sites": -5.4, "from_the_lattice": -1.3}}, "relaxation_volume_at_the_reference_from_the_cell's_pressure_r2SCAN_ang3": 5.9, "clean_fault_r2SCAN": {"energy_mJ_per_m2": 203, "expansion_along_the_normal_ang": 0.0, "volume_for_each_site_ang3": 14.22}, "perfect_crystal_r2SCAN": {"space_group": "Fm-3m (225)", "unstrained_cell_to_which_the_indices_refer": {"a_ang": 3.845, "b_ang": 3.845, "c_ang": 3.845, "alpha": 90.0, "beta": 90.0, "gamma": 90.0}, "bulk_modulus_at_fixed_shape_and_sites_GPa": 377}, "structures_r2SCAN": {"about": "The atoms are those nearest the guest, in Å from it, with z along the fault's normal.", "cell_ang": [[8.157, -4.709, 0.0], [0.0, 9.419, 0.0], [0.0, 0.0, 35.528]], "at_a_height_of_0.0_ang": ["Te 0.000 0.000 0.000", "Ir 1.379 2.399 0.000", "Ir 2.767 -0.005 0.000", "Ir -1.388 -2.394 0.000", "Ir 1.388 -2.394 0.000", "Ir -2.767 -0.005 0.000", "Ir -1.379 2.399 0.000", "Ir -1.382 0.798 -2.265", "Ir -1.382 0.798 2.265", "Ir 0.000 -1.596 -2.265", "Ir 0.000 -1.596 2.265", "Ir 1.382 0.798 -2.265", "Ir 1.382 0.798 2.265", "Ir -2.715 -1.567 -2.235", "Ir -2.715 -1.567 2.235", "Ir 2.715 -1.567 -2.235", "Ir 2.715 -1.567 2.235", "Ir 0.000 3.135 -2.235", "Ir 0.000 3.135 2.235", "Ir 4.070 2.350 0.000", "Ir 0.000 -4.699 0.000", "Ir -4.070 2.350 0.000", "Ir -1.360 -0.785 -4.452", "Ir -1.360 -0.785 4.452", "Ir 0.000 1.571 -4.452", "Ir 0.000 1.571 4.452", "Ir 1.360 -0.785 -4.452", "Ir 1.360 -0.785 4.452", "Ir -2.723 3.142 -2.245", "Ir -2.723 3.142 2.245"], "at_the_reference": ["Te 0.000 0.000 0.000", "Ir 1.378 2.386 0.000", "Ir 2.756 0.000 0.000", "Ir -1.378 -2.386 0.000", "Ir 1.378 -2.386 0.000", "Ir -2.756 0.000 0.000", "Ir -1.378 2.386 0.000", "Ir 1.383 0.798 -2.269", "Ir -1.383 -0.798 2.269", "Ir 1.383 -0.798 2.269", "Ir 0.000 -1.597 -2.269", "Ir 0.000 1.597 2.269", "Ir -1.383 0.798 -2.269", "Ir 2.715 1.567 2.225", "Ir -2.715 -1.567 -2.225", "Ir 0.000 -3.135 2.225", "Ir 2.715 -1.567 -2.225", "Ir -2.715 1.567 2.225", "Ir 0.000 3.135 -2.225", "Ir 4.078 2.355 0.000", "Ir 0.000 4.709 0.000", "Ir 4.078 -2.355 0.000", "Ir 2.724 -3.143 2.231", "Ir 1.361 -3.930 -2.231", "Ir -1.361 3.930 2.231", "Ir -2.724 3.143 -2.231", "Ir 1.361 0.786 4.462", "Ir -1.361 -0.786 -4.462", "Ir 0.000 -1.571 4.462", "Ir 1.361 -0.786 -4.462"]}, "run_times": ["r²SCAN relaxation of the perfect crystal, in the DFT code (1 atoms): 14 s on 8 vCPUs (AMD EPYC).", "r²SCAN relaxation of a fault, with single points of it and of the perfect crystal, in the DFT code, in which at least one calculation stopped for want of memory (16 atoms): 831 s on 16 vCPUs (AMD EPYC).", "a search of a guest's sites and forms on the learned potential PET-MAD (192 atoms): 75 s on 16 vCPUs (AMD EPYC).", "r²SCAN runs of the wide cell without a guest, in the DFT code (192 atoms): 193 s on 16 vCPUs (AMD EPYC).", "r²SCAN runs of the wide cell without a guest, in the DFT code (192 atoms): 569 s on 32 vCPUs (AMD EPYC).", "r²SCAN relaxation and single point of a guest at one site, in the DFT code, 5 runs (192 atoms): 2,533 to 6,782 s each on 32 vCPUs (AMD EPYC, Intel Xeon).", "PBEsol search for the perfect crystal's volume, in the DFT code (1 atoms): 5 s on 8 vCPUs (AMD EPYC).", "PBEsol single points on r²SCAN's structures, in the DFT code, 3 runs (192 atoms): 975 to 2,706 s each on 16 vCPUs (AMD EPYC, Intel Xeon).", "RPBE search for the perfect crystal's volume, in the DFT code (1 atoms): 4 s on 8 vCPUs (AMD EPYC).", "RPBE single points on r²SCAN's structures, in the DFT code, 3 runs (192 atoms): 1,054 to 3,884 s each on 16 vCPUs (AMD EPYC, Intel Xeon)."]}